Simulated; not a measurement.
{"formula": "Ni12Sn3Sb", "space_group": "P4/mmm", "property": "optical response and colour of a metal", "method": {"name": "r²SCAN", "program": "dft", "known_error": "In our tests on 21 metals, its reflectance near 633 nm missed the measured one by 4 percentage points in the median, but by 19 to 28 in copper, TiN and AuAl₂, and in an earlier test by 38 in VN."}, "notes": ["The spectrum is that of independent particles, without local fields or spin–orbit coupling. The free electrons' damping isn't calculated, but taken as 0.1 eV. The transitions between bands are smeared by 0.1 eV, and their lifetimes, which would smooth peaks and dips, are left out.", "A reflectance is a flat surface's at normal incidence, and the colour is that of its mirror reflection in daylight. They and ε are means over polarisations. The film is free-standing and has that mean ε, and the sunlight is AM1.5G. The sphere is far smaller than the wavelength, and a value for a range is a mean over photon energy.", "The lowest plasmon is taken as the first energy at which ε₁ rises through zero with an ε₂ under 2, or under 5 if that zero is sharp. The strongest peak of energy loss can lie far higher. Over 8 eV ε₁ often grazes zero, so the plasmon can be many eV wide, and another zero could have counted. Its energy hasn't been tested against measurement."], "values": {"unscreened_plasma_energy_of_free_electrons_eV": 2.19, "least_unscreened_plasma_energy_over_polarisations_eV": 1.91, "polarisation_of_plasmon_and_onset": "across c", "lowest_plasmon_eV": 16.61, "interband_onset_eV": null, "reflectance_percent": {"450 nm": 48, "550 nm": 63, "633 nm": 69, "650 nm": 70}, "permittivity_at_633_nm": {"ε1": -13, "ε2": 20}, "interband_ε2": {"0.5 eV": 29, "0.75 eV": 59, "1 eV": 86, "1.25 eV": 60, "1.5 eV": 44, "2 eV": 18, "3 eV": 8.7, "5 eV": 9.1}, "plasmonic_quality_−ε1/ε2_at_633_nm": 0.68, "colour_CIELAB": {"L*": 83, "a*": 0, "b*": 13, "C*": 13}, "sunlight_absorbed_by_an_opaque_piece_percent": 35, "daylight_through_a_10_nm_film_percent": 28, "width_of_hyperbolic_range_eV": 0.0, "absorption_of_a_small_sphere_in_water_um2_per_um3": {"400 to 700 nm": 21, "700 to 1350 nm": 2.8}, "mean_interband_ε2_from_800_to_2500_nm": 60}, "structure": {"cell": {"a": 3.689, "c": 14.746}, "sites": [["Ni", "1a", 0, 0, 0], ["Ni", "1b", 0, 0, 0.5], ["Ni", "2g", 0, 0, 0.2514], ["Ni", "4i", 0, 0.5, 0.1251], ["Ni", "4i", 0, 0.5, 0.3761], ["Sn", "1c", 0.5, 0.5, 0], ["Sn", "2h", 0.5, 0.5, 0.2491], ["Sb", "1d", 0.5, 0.5, 0.5]], "relaxed_in": "r²SCAN", "starting_structure": "a calculated one from the Alexandria database"}, "ground_state": {"method": "r²SCAN", "program": "dft", "energy_above_hull_meV_per_atom": 5, "magnetic_order": "none"}, "notes_on_the_results": {"notes": ["The free electrons' plasma energy is 2.19 eV (2.3 across c and 1.9 along c). The plasmon is given for light polarised across c, where the crystal conducts best. That polarisation's ε₁ first rises through zero at 0.28 eV, but with an ε₂ of 50 that is too damped to count as a plasmon. The lowest zero that is sharp, or has little loss, is the plasmon at 16.61 eV.", "Up to 8 eV, the mean ε₂ of the transitions between bands has local peaks of 90 at 1.0 eV and 11 at 3.8 eV. For light polarised across c, the ε₂ of the transitions between bands is already over 1 at 0.3 eV, the lowest energy that is looked at, so no onset is given. A clear window, in which it stays under 1 just above the plasmon, is looked for only where the plasmon lies under 5 eV.", "Between 0.5 and 5 eV, a small sphere of it in water absorbs with its most prominent peak at 4.12 eV, where its cross-section for each volume is 45 μm² per μm³ and ε is −0.22 + 8.4i for the polarisation that absorbs most. The sphere's plasmon needs ε₁ near −3.5 and a small ε₂.", "From 5.48 eV to 5.59 eV, ε₁ is negative for one polarisation and positive for another, and that is the widest of several such stretches. But to count as hyperbolic it has to be larger in size than ε₂ in both, and no such range is 0.05 eV wide. Within that stretch it comes nearest at 5.51 eV, where ε is −0.13 + 9.2i across c and 0.09 + 8.6i along c."]}, "run_times": {"this_property": ["r²SCAN single point with independent-particle optics (16 atoms, 288 k-points, 264 bands, k·p interpolation between the k-points): 3.5 min on 4 vCPUs (AMD EPYC)."]}}